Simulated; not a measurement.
{"material": "amorphous La₆₇Mg₂₃Hf₁₀ oxide", "nominal_atomic_percent": {"Hf": 4.11, "La": 27.52, "Mg": 9.45, "O": 58.93}, "how_its_cells_were_made": "The learned potential PET-MAD-S 1.6 cooled 6 melts of about 102 atoms (starting temperature 3300 to 3800 K) at 72 to 83 K/ps, with its pressure corrected to DFT's, to 45% of their starting temperature, and then to 300 K in a few ps. VASP, in r²SCAN+rVV10 without spin, then relaxed each glass's atoms and volume at 0 K. Springs kept the hot anions from pairing. So fast a quench leaves more disorder than a real glass has, and the composition may really crystallise or unmix.", "cells": 6, "density": {"method": "The volume that VASP's r²SCAN+rVV10 gave after the learned potential's quench.", "known_error": "It was 4% from the measured density (root mean square) in 45 oxide glasses and dense films.", "g_per_cm3": 6.15}, "thermal_conductivity": {"method": "Calculated by the harmonic theory of Allen and Feldman, in r²SCAN+rVV10 without spin, by our plane-wave PAW DFT code. That relaxed each cell's atoms again at its volume, to 0.003 eV/Å, and found its force constants by perturbation theory, at 500 eV and Γ. They were interpolated to 4×4×4 wavevectors, with the long-ranged forces of the Born charges. A mode's diffusivity sums its couplings to the others by the heat flux, and we gave that sum's delta function a Gaussian's standard deviation of 0.87 to 0.9 meV, which is four spacings of the lower half of the modes. The modes have Bose–Einstein statistics, and the structure is frozen at every temperature. Anharmonicity, the long free paths of sound waves, any electrons' heat and a film's interfaces are left out.", "known_error": "It usually reads low, and it failed its check on films. For about 55 bulk oxide glasses at room temperature, it gave a median 0.8 of the measured value, and 0.65 to 1.1 for eight in ten. About a quarter of those were measured as diffusivities, which we multiplied by our own heat capacities. For 19 oxide and nitride films the median was 0.8 too, but that range was 0.5 to 1.6, and it predicted the changes between one laboratory's films no better than assuming none. In–Zn and In–Ga–Zn oxides read 0.45 to 0.75, and no oxide of Hf or Zr could be checked. Other temperatures are nearly unchecked, and the cold values can be much lower still, as Si₃N₄'s was at 100 K.", "numerical_tests": "In tests on three to fourteen oxide cells each, other k-points, a higher cutoff or HSE06 moved the value at 300 K by under 2%. Twice the atoms moved Al₂O₃'s by 2%, and SiO₂'s by −1 ± 8%. VASP's force constants, with our own sum, agreed within 3% in two cells.", "cautions": ["Some of these results are doubtful; see the notes after them."], "at_300_k_w_per_m_k": 0.776, "its_standard_error_over_the_cells": 0.01, "by_cell_at_300_k_w_per_m_k": {"1": 0.771, "2": 0.778, "3": 0.735, "4": 0.82, "5": 0.79, "6": 0.763}, "thermal_diffusivity_at_300_k_mm2_per_s": 0.349, "by_temperature_w_per_m_k": {"100 K": 0.427, "150 K": 0.572, "200 K": 0.669, "250 K": 0.733, "300 K": 0.776, "400 K": 0.826, "500 K": 0.852, "600 K": 0.867}, "notes_on_the_results": {"cautions": ["In cell 1, some interpolated modes away from Γ are imaginary, and are left out."]}}, "minimum_thermal_conductivity": {"method": "Cahill and Pohl's formula, for comparison, with the speeds of sound from Voigt's averages of VASP's r²SCAN+rVV10 elastic constants. For those a learned potential proposed how the ions follow a strain.", "known_error": "For about 75 oxides and nitrides, the value at 300 K was a median 1.0 times the measured one, and 0.7 to 1.6 for eight in ten. Such cells' Young's moduli average about a fifth under the measured ones, so the speeds are probably a tenth low.", "longitudinal_and_transverse_speeds_km_per_s": [4.72, 2.37], "at_300_k_w_per_m_k": 0.78, "at_high_temperature_w_per_m_k": 0.85}, "thermodynamics": {"method": "Our harmonic sums over the same r²SCAN+rVV10 modes of our DFT code, at constant volume.", "known_error": "They weren't checked against measurements. They leave out anharmonicity, expansion, the glass transition and the configurational entropy.", "heat_capacity_j_per_g_k": {"100 K": 0.173, "150 K": 0.249, "200 K": 0.302, "250 K": 0.337, "300 K": 0.361, "400 K": 0.39, "500 K": 0.405, "600 K": 0.414}, "vibrational_entropy_at_300_k_j_per_k_and_mole_of_atoms": 24.3, "zero_point_energy_mev_per_atom": 54.0}, "vibrations": {"method": "Our sums over the same harmonic r²SCAN+rVV10 modes and Allen–Feldman diffusivities of our DFT code, with the cells pooled. A participation ratio is 1 where all atoms share a mode's energy equally.", "known_error": "They weren't checked against measurements. In four cells of various glasses, VASP's wavenumbers agreed within about 5 cm⁻¹ (root mean square). So small a cell describes the lowest band poorly, and overstates a localised mode's participation ratio.", "columns": ["per cent of the modes", "their mean diffusivity in mm²/s", "per cent of the conductivity at 300 K", "their mean participation ratio at Γ", "per cent of the infrared intensity at Γ, by the Born charges of every cell"], "by_wavenumber_per_cm": {"0 to 50": [2.8, 0.765, 7.3, 0.21, 0.4], "50 to 100": [11.0, 0.488, 18.4, 0.25, 1.8], "100 to 150": [11.8, 0.404, 16.0, 0.29, 4.2], "150 to 200": [10.1, 0.296, 9.7, 0.37, 9.4], "200 to 250": [9.4, 0.266, 7.9, 0.4, 17.6], "250 to 300": [10.5, 0.309, 9.7, 0.39, 21.0], "300 to 350": [10.0, 0.325, 9.2, 0.36, 14.2], "350 to 400": [8.4, 0.308, 6.9, 0.36, 10.9], "400 to 450": [6.5, 0.276, 4.4, 0.32, 6.8], "450 to 500": [5.4, 0.296, 3.6, 0.32, 4.6], "500 to 550": [5.6, 0.3, 3.5, 0.3, 3.7], "550 to 600": [4.4, 0.27, 2.3, 0.22, 3.0], "600 to 650": [2.3, 0.241, 1.0, 0.15, 1.4], "650 to 700": [1.1, 0.056, 0.1, 0.07, 0.6], "700 to 750": [0.6, 0.021, 0.0, 0.06, 0.3], "750 to 800": [0.1, 0.002, 0.0, 0.02, 0.0]}}, "dielectric_response": {"method": "Perturbation theory in r²SCAN+rVV10 by our DFT code, on a shifted 2×2×2 mesh, with the ions' part from the harmonic modes at Γ. One soft mode can dominate that part in a cell, so these are medians over every cell.", "known_error": "These weren't themselves checked against measurements. In 356 oxide cells both constants were a median 2% above those of a method in VASP, whose static constant erred by about 25% against measured oxides. That one was 1.6 to 1.8 times too high for five of nine films with much La or Zr, and only 0.4 to 0.6 of the four highest measured constants, those of Nb₂O₅, SrTa₂O₆, LaLuO₃ and a bismuth borate.", "electronic_dielectric_constant": 4.14, "static_dielectric_constant": 25.1, "mean_born_charges_e": {"Hf": 4.76, "La": 4.05, "Mg": 1.99, "O": -2.55}}, "run_times": ["r²SCAN+rVV10 relaxation, perturbation theory with a field and Allen–Feldman sums in our DFT code, 6 runs (100 to 103 atoms): 513 to 859 s each on 16 vCPUs (AMD EPYC)."]}